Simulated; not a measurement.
{"formula": "BaHfF6", "space_group": "Cmme", "property": "Bader charges", "method": {"name": "r²SCAN, with Bader's analysis of the density", "program": "our DFT code", "known_error": "In our tests on over 100 crystals, our DFT code's and VASP's mean charges of an element differed by 0.01 e in the median, and by about 0.3 e at most, in perchlorates, where our DFT code's match a calculation with all the electrons."}, "notes": ["A Bader charge is not an oxidation state: in a salt it's usually smaller, and in an alloy it also counts how the atoms share the space.", "Our own script averages the atoms' charges, and gives any maximum of the density on a bond between two like atoms of a non-metal or metalloid to those atoms.", "The values leave out spin–orbit coupling.", "The remaining notes are on the crystal's structure and ground state.", "The gap of a halide in r²SCAN is typically 25 to 35% too narrow, by our tests.", "With spin–orbit coupling a gap in r²SCAN is usually too narrow, so it needn't be nearer the real one than the gap without."], "structure": {"cell": {"a": 7.578, "b": 11.487, "c": 5.459}, "sites": [["Ba", "4g", 0, 0.25, 0.4375], ["Hf", "4a", 0.25, 0, 0], ["F", "8m", 0, 0.0656, 0.1571], ["F", "16o", 0.1922, 0.1259, 0.7525]], "relaxed_in": "r²SCAN", "starting_structure": "a calculated one from the Materials Project"}, "values": {"mean_charges_e": {"Ba": 1.77, "Hf": 2.94, "F": -0.78}, "mean_basin_volumes_Å3": {"Ba": 23.4, "Hf": 9.2, "F": 14.2}}, "ground_state": {"method": "r²SCAN", "program": "our DFT code", "energy_above_hull_meV_per_atom": 9, "magnetic_order": "none"}, "notes_on_the_results": {"notes": ["The remaining notes are on the crystal's structure and ground state.", "The crystal lies 9 meV per atom above another structure of this formula, one built by analogy with a form of BaZrF₆, in space group P2_1/c."]}, "run_times": {"this_property": ["Our DFT code, r²SCAN single point with Bader charges (16 atoms, 192 k-points): 25 s on 4 vCPUs (AMD EPYC)."]}}